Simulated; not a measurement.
{"formula": "YTiGe", "space_group": "P4/nmm", "property": "electron–phonon coupling and superconductivity", "method": {"name": "An attempt at harmonic phonons and their coupling to the electrons by linear response in r²SCAN, without spin–orbit coupling, and then at the isotropic Eliashberg equations, with an assumed μ* of 0.13, the conventional value (arXiv:cond-mat/9604124), which we take at the phonons' root mean square energy", "program": "dft", "known_error": "In our tests on 39 superconductors it gave 0.3 to 5.5 times the measured transition temperature, and typically 1.3 times, on 20 its λ was typically 1.5 times the value inferred from experiment, and a few metals that hardly superconduct, or don't, got transitions of up to 12 K."}, "notes": ["The remaining notes are on the crystal's structure and ground state.", "r²SCAN can give a metal moments that are too large, or that the real one lacks, and can choose the wrong order."], "caution": "Some of these results are doubtful; see the notes after them.", "structure": {"origin_choice": 2, "cell": {"a": 4.044, "c": 7.738}, "sites": [["Y", "2c", 0.25, 0.25, 0.3481], ["Ti", "2a", 0.75, 0.25, 0], ["Ge", "2c", 0.25, 0.25, 0.7594]], "relaxed_in": "r²SCAN", "starting_structure": "a measured one from the Crystallography Open Database"}, "values": {"electron_phonon_coupling_lambda": null, "superconducting_temperature_K": null}, "ground_state": {"method": "r²SCAN", "program": "dft", "energy_above_hull_meV_per_atom": 0, "magnetic_order": "ferromagnetic", "kind_of_order_is_decided_in_this_method": false}, "notes_on_the_results": {"notes": ["No value is given. The ground state has moments, which a run in PBEsol didn't keep, and this calculation is of the crystal without them.", "The run's numbers follow all the same. They may be far off.", "The DFT code relaxed the crystal again in r²SCAN, where its volume is 0.5% smaller. Linear response gave its harmonic phonons and their coupling to the electrons, on a mesh that stands for a supercell 11 Å wide. The electrons' smearing of 0.4 eV, with which the phonons were calculated, can hide a weak charge-density wave. For the sums over the Fermi surface, the phonons and their coupling were interpolated onto a much denser mesh.", "Coupling: λ = 0.29, with 0.73 states per eV per atom at r²SCAN's Fermi level. The phonons that couple have a logarithmic mean of 18.7 meV and a root mean square of 21.3 meV, so λ⟨ω²⟩ = 132 meV². That product goes inversely as the mass of the atoms that move, so it weighs light atoms most, and compares the strength of scattering only between crystals of like masses. The highest phonon is 34.4 meV.", "Phonons under 19.1 meV give half of λ. By wavevector, the 43% of the zone that couples most strongly gives half. The three lowest of the 18 branches give 24%. By the atoms that move, Y gives 0.09, Ti gives 0.10 and Ge gives 0.09.", "Transition: the isotropic Eliashberg equations give none down to 0.1 K with an assumed repulsion of μ* = 0.13, or even 0.10.", "The coupling makes the electrons 1 + λ = 1.29 times as heavy, and with that their heat capacity over the temperature is γ = 6.64 mJ/(mol K²) per formula unit. The bands alone give a plasma energy of E = 2.5 eV and a Fermi speed of v = 0.26 × 10⁶ m/s, in the mean over directions. With no isotropic transition, no gap, penetration depth or coherence length is given.", "With an eighth of the points on the mesh for the Fermi surface, λ comes out 3% higher. The full mesh's density of states is within 3% of the converged one. The phonons' own mesh wasn't refined. At q = (0, 0, 0.5), q = (0.5, 0, 0.5) and q = (0.5, 0.5, 0.5) in the reciprocal axes of the cell that is given, where a distortion would double the primitive cell, the phonons are merely interpolated, so an instability there could be missed.", "The remaining notes are on the crystal's structure and ground state.", "The magnetic order is undecided, since the lowest states are too close to rank with confidence."]}, "run_times": {"this_property": ["r²SCAN single point, 2 runs (6 atoms): 6 s (64 k-points) and 13 s (720 k-points) on 4 vCPUs (AMD EPYC).", "r²SCAN relaxation (6 atoms, 294 k-points, 5 steps): 13 s on 4 vCPUs (AMD EPYC).", "r²SCAN DFPT electron–phonon coupling with its ground state, Boltzmann resistivity and Eliashberg equations (6 atoms, 216 k-points, 8-point q-mesh, 4,096-point fine k- and q-mesh): 13 min on 16 vCPUs (AMD EPYC).", "Together these used 3.6 vCPU-hours."]}}